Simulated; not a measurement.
{"formula": "MnFeGa2", "space_group": "Pmmm", "property": "magnetic ground state among collinear orders", "method": {"name": "r²SCAN", "program": "dft", "known_error": "On metals of V to Ni other than oxides and halides in our tests, it told rightly whether a magnet has a net moment or is an antiferromagnet in 82 of 96, made strong magnets' net moments 14% too large on average, and gave moments to 13 of 22 that have no magnetic order. Its competing phases and elements may have used any of our builds. Put on one zero, their energies agreed within 0.13 meV per atom in nine of ten, but about one magnetic run in fifty ended in another state."}, "notes": ["The moments are spins alone, and a site's is that within a sphere whose radius is about 0.4 of its atom's shortest bond.", "r²SCAN puts the magnetic metals Cr, Fe and Co too low in energy beside many of their compounds, so one that has been made can seem unstable, most of all where that element is among its competing phases.", "Plain r²SCAN's moments in the antiferromagnetic metals that we tested were about right where the measured ones are large, but 1 to 2 μB too high where those are about 2 μB or less. Plain r²SCAN also gives moments, small or large, to many metals that have no magnetic order."], "caution": "Some of these results are doubtful; see the notes after them.", "structure": {"cell": {"a": 2.701, "b": 3.707, "c": 5.377}, "sites": [["Mn", "1a", 0, 0, 0], ["Fe", "1c", 0, 0, 0.5], ["Ga", "2t", 0.5, 0.5, 0.2534]], "relaxed_in": "r²SCAN", "starting_structure": "a calculated one from the Alexandria database"}, "values": {"magnetic_order": "antiferromagnetic", "kind_of_order_is_decided_in_this_method": true, "net_moment_μB_per_formula_unit": 0.0, "site_moments_μB": {"Mn": [3.36, -3.36], "Fe": [2.69, -2.69]}, "list_of_orders_from_another_structure_or_filling": [{"order": "spins opposed in none of the Fe–Mn pairs at 2.79 Å and all of the Mn–Mn pairs at 3.13 Å", "energy_meV_per_magnetic_atom": -99}, {"order": "spins opposed in none of the Fe–Mn pairs at 2.79 Å and 3/4 of the Mn–Mn pairs at 3.13 Å", "energy_meV_per_magnetic_atom": -78}, {"order": "the ground state's order (spins opposed in none of the Fe–Mn pairs at 2.79 Å and half of the Mn–Mn pairs at 3.13 Å)", "energy_meV_per_magnetic_atom": -43}, {"order": "spins opposed in all of the Fe–Mn pairs at 2.79 Å and half of the Mn–Mn pairs at 3.13 Å", "energy_meV_per_magnetic_atom": -4.7}, {"order": "parallel spins", "energy_meV_per_magnetic_atom": 0}, {"order": "Fe opposed to Mn (spins opposed in all of the Fe–Mn pairs at 2.79 Å and none of the Mn–Mn pairs at 3.13 Å)", "energy_meV_per_magnetic_atom": 132}]}, "ground_state": {"method": "r²SCAN", "program": "dft", "energy_above_hull_meV_per_atom": 12}, "notes_on_the_results": {"notes": ["By their coarse meshes of k-points, the list's energies can be several meV off.", "The runs in the list of orders had another structure, spin state or filling of the orbitals than the ground state, so their energies don't measure the coupling of its spins.", "The crystal's relaxation began in space group P4/mmm with 4 atoms in the primitive cell, and didn't keep that symmetry.", "Spins are parallel out to 2.70 Å, and opposed in all of the Fe–Fe pairs at 3.71 Å and in all of the Mn–Mn pairs at 3.71 Å. The spins form alternating (010) layers, 3.7 Å apart. In the usual tetragonal axes of the undistorted crystal, they are (100) layers.", "This is the lowest state found from 16 collinear starts. The list's distances and energies, per Mn or Fe atom, are from rougher runs with fewer k-points, on the structure to which parallel spins first relaxed. With the two compared states relaxed and with the full k-points, this state lies 73 meV per Mn or Fe atom below parallel spins. The order that is lowest in the list ends 135 meV per Mn or Fe atom above this one. It seems to lack the change of structure that this one has. So that difference may be no coupling of the spins, and the pattern of the opposed spins is in doubt. The list leaves out further states, from −20 up.", "Parallel spins gain 168 meV per Mn or Fe atom by a distortion that changes the crystal's symmetry, to which an opposed order led, and the comparison allows for that."]}}